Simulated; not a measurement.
{"formula": "ZnGaSn", "space_group": "I4mm", "property": "plasma frequency and Fermi velocity", "method": {"name": "r²SCAN", "program": "The DFT code and BoltzTraP2 26.3.1", "known_error": "In our tests on 28 metals, its plasma frequencies missed the measured ones by 13% in the median and were mostly too high, most of all in the magnets Fe and FeSn, at 1.7 and 2.6 times the measured."}, "notes": ["BoltzTraP2 interpolated the bands from 2044 irreducible k-points. The sums over the Fermi surface are at 300 K, without spin–orbit coupling. The plasma frequency is Drude's, unscreened. All electrons are taken to have one mean free path λ, which isn't calculated. Correlations that make electrons heavier are left out.", "The remaining notes are on the crystal's structure and ground state.", "r²SCAN puts grey tin, the reference for Sn, about 0.1 eV per atom too far below white tin, the metal (against the real difference in Mehl et al., arXiv:2010.07168). So a metal's formation energy can be about 0.1 eV too high for each Sn atom, as our fit to measured intermetallics also finds, with a wide scatter. That changes its energy above the hull only where elemental Sn is a competing phase."], "values": {"plasma_frequency_eV": 10.07, "rms_fermi_velocity_1e5_m_per_s": 14.5, "resistivity_times_mean_free_path_1e-16_ohm_m2": 7.35, "lowest_plasma_frequency_eV": 8.57, "highest_plasma_frequency_eV": 10.74, "resistivity_times_mean_free_path_along_best_axis_1e-16_ohm_m2": 6.59, "resistivity_times_mean_free_path_along_worst_axis_1e-16_ohm_m2": 9.53}, "structure": {"cell": {"a": 3.122, "c": 12.424}, "sites": [["Zn", "2a", 0, 0, 0], ["Ga", "2a", 0, 0, 0.3657], ["Sn", "2a", 0, 0, 0.6738]], "relaxed_in": "r²SCAN", "starting_structure": "a calculated one from the Alexandria database"}, "ground_state": {"method": "r²SCAN", "program": "dft", "energy_above_hull_meV_per_atom": 217, "magnetic_order": "none"}, "notes_on_the_results": {"notes": ["The plasma frequency is 10.74 eV in the ab plane and 8.57 along c, with a root mean square of 10.07. On their own k-mesh, these sums have 0.37 states per eV and atom at the Fermi level.", "The resistivity times λ is 6.59 × 10⁻¹⁶ Ω m² in the ab plane and 9.53 along c, with a harmonic mean of 7.35."]}, "run_times": {"this_property": ["r²SCAN single point with band energies, 6 runs (3 atoms, 800 k-points): from 12 s (bands at 108 k-points) to 24 s (bands at 320 k-points) on 4 vCPUs (Intel Xeon), summing to 1.8 min.", "r²SCAN single point with band energies (3 atoms, 800 k-points, bands at 2,044 k-points): 15 s on 16 vCPUs (Intel Xeon).", "BoltzTraP2, band interpolation and Boltzmann transport, 4 runs (3 atoms, 4 bands): from 8 s (108 irreducible k-points) to 30 s (2,044 irreducible k-points) on 4 vCPUs (Intel Xeon), summing to 59 s.", "Together these used 15 vCPU-minutes."]}}